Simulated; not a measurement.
{"formula": "CaInSn", "space_group": "P6_3/mmc", "property": "relaxed structure and formation energy", "method": {"name": "r²SCAN", "program": "dft", "known_error": "On alloys and other crystals with few anions or none in our tests, it missed measured formation enthalpies by 0.05 eV per atom and volumes by 1.5% on average. Its competing phases and elements may have used any of our builds. Put on one zero, their energies agreed within 0.13 meV per atom in nine of ten, but about one magnetic run in fifty ended in another state."}, "notes": ["A learned potential took the relaxation's first steps, and DFT finished it. No distortion of lower symmetry was looked for, except any that an order of spins or orbitals brings, so the crystal may be unstable against one.", "The values with spin–orbit coupling rest on a further run, with no atom moved. All the others leave it out.", "The hull is built from a list of measured and predicted phases of these elements, in the same method. Most of those were relaxed by a learned potential and then loosely by DFT, which in a few left the potential's cell as it was.", "The states at the Fermi level are averaged over about 0.1 eV.", "A label such as Ca1 counts that element's sites, in the structure's order.", "The formation energy is relative to fcc Ca, tetragonal In and grey Sn.", "Our list of phases has no other structure of this formula, so none was compared.", "r²SCAN puts grey tin, the reference for Sn, about 0.1 eV per atom too far below white tin, the metal (against the real difference in Mehl et al., arXiv:2010.07168). So a metal's formation energy can be about 0.1 eV too high for each Sn atom, as our fit to measured intermetallics also finds, with a wide scatter. That changes its energy above the hull only where elemental Sn is a competing phase."], "values": {"formation_energy_eV_per_atom": -0.555, "energy_above_hull_meV_per_atom": 16, "cohesive_energy_eV_per_atom": 3.14, "band_gap_eV": 0.0, "states_at_fermi_level_per_eV_per_atom": 0.11, "unenhanced_sommerfeld_coefficient_mJ_per_K2_per_mol_of_atoms": 0.26, "density_g_per_cm3": 5.27, "volume_Å3_per_atom": 28.74, "magnetic_order": "none", "formation_energy_with_spin_orbit_eV_per_atom": -0.558, "band_gap_with_spin_orbit_eV": 0.0, "states_at_fermi_level_with_spin_orbit_per_eV_per_atom": 0.11, "dimensions_of_bonding": 3, "is_polar": false, "nearest_neighbours_Å": {"In–Sn": 2.9, "Ca–In": 3.16, "Ca–Sn": 3.32}, "neighbours": {"Ca1": "6 Sn at 3.32 Å [octahedron]", "Ca2": "6 In at 3.16 Å and 6 Sn at 3.76 Å", "In": "3 Sn at 2.90 Å, 3 Ca at 3.16 Å and 1 In at 3.20 Å", "Sn": "3 In at 2.90 Å and 6 Ca (3 at 3.32 and 3 at 3.76 Å)"}, "lowest_mixture_of_other_formulas": [{"formula": "CaIn2", "space_group": "P6_3/mmc", "share_of_atoms": 0.5, "formation_energy_eV_per_atom": -0.594, "structure_is_from": "the Materials Project"}, {"formula": "CaSn2", "space_group": "R-3m", "share_of_atoms": 0.5, "formation_energy_eV_per_atom": -0.548, "structure_is_by_analogy": true}], "energy_above_that_mixture_meV_per_atom": 16}, "structure": {"cell": {"a": 4.714, "c": 17.925}, "sites": [["Ca", "2a", 0, 0, 0], ["Ca", "2b", 0, 0, 0.25], ["In", "4f", "1/3", "2/3", 0.1607], ["Sn", "4f", "1/3", "2/3", 0.6056]], "relaxed_in": "r²SCAN", "before_relaxation": {"source": "a calculated one from the Alexandria database", "space_group": "P6_3/mmc", "cell": {"a": 4.775, "c": 17.693}, "sites": [["Ca", "2a", 0, 0, 0], ["Ca", "2b", 0, 0, 0.25], ["In", "4f", "1/3", "2/3", 0.1595], ["Sn", "4f", "1/3", "2/3", 0.6029]]}}, "notes_on_the_results": {"notes": ["The relaxed crystal is itself among the listed phases, one built by analogy with a form of CaGaSn.", "No moments survive from a start with parallel spins.", "It has no gap, as the valence and conduction bands overlap, by at least 0.62 eV.", "With spin–orbit coupling it has no gap, as the valence and conduction bands overlap by at least 0.61 eV. Without it there is none, as they overlap by at least 0.62 eV. The two overlaps come from different k-points, so a change in them needn't all be the coupling's."]}, "run_times": {"relaxation_and_ground_state": ["The learned potential PET-MAD, first guess at the structure, which DFT may not use (12 atoms): 10 s on 4 vCPUs (Intel Xeon).", "r²SCAN single point, 4 runs (12 atoms): from 8 s (128 k-points, light settings) to 14 s (363 k-points) on 4 vCPUs (AMD EPYC), summing to 46 s.", "r²SCAN relaxation (12 atoms, 192 k-points, 6 steps): 10 s on 16 vCPUs (AMD EPYC).", "r²SCAN single point with band energies, 2 runs (12 atoms, 243 k-points): 20 s (bands at 218 k-points) and 33 s (bands at 78 k-points) on 16 vCPUs (Intel Xeon).", "r²SCAN single point with band energies, 2 runs (12 atoms, 243 k-points): 14 s (bands at 15 k-points) and 14 s (bands at 14 k-points) on 4 vCPUs (AMD EPYC).", "r²SCAN single point with density of states (12 atoms, 72 k-points, 576-point k-mesh for the density of states): 20 s on 4 vCPUs (AMD EPYC).", "r²SCAN+SOC single point with density of states (12 atoms, 72 k-points, 576-point k-mesh for the density of states): 25 s on 16 vCPUs (AMD EPYC).", "r²SCAN+SOC single point with band energies (12 atoms, 72 k-points, bands at 10 k-points): 10 s on 16 vCPUs (AMD EPYC).", "Together these used 33 vCPU-minutes."]}}